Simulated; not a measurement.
{"formula": "TlSrSbI6", "space_group": "P312", "property": "electric field gradients and quadrupole couplings", "method": {"name": "r²SCAN+rVV10", "program": "dft", "known_error": "In our tests on 74 crystals, 83 quadrupole couplings of various elements lay typically 10% from the measured ones, and within 25% four times in five, though small ones can be far off."}, "notes": ["The gradients are for atoms at rest. Vzz is the tensor's principal value of largest size. A coupling is the size of eQVzz/h, for the isotope's tabulated quadrupole moment Q (Stone, IAEA, INDC(NDS)-0833, 2021).", "Spin–orbit coupling is left out, which can move the gradients at and beside Tl, Sb and I. In our tests it moved some heavy elements' by next to nothing, and Bi's in Bi₂Se₃ by over half.", "We haven't compared a gradient at Tl with measurement, so the known error doesn't cover it.", "The remaining notes are on the crystal's structure and ground state.", "Without spin–orbit coupling, the gap in r²SCAN+rVV10 of a halide of Tl or Pb is typically about 10% too narrow.", "With spin–orbit coupling a gap in r²SCAN+rVV10 is usually too narrow, so it needn't be nearer the real one than the gap without."], "values": {"sites": {"Tl": {"Vzz_1e21_V_per_m2": 0.62, "asymmetry": 0.0}, "Sr": {"Vzz_1e21_V_per_m2": 1.1, "asymmetry": 0.0, "isotope": "87Sr", "quadrupole_coupling_size_MHz": 8.08, "highest_NQR_line_MHz": 1.35}, "Sb": {"Vzz_1e21_V_per_m2": -0.016, "asymmetry": 0.0, "isotope": "121Sb", "quadrupole_coupling_size_MHz": 0.213, "highest_NQR_line_MHz": 0.064}, "I": {"Vzz_1e21_V_per_m2": 39.0, "asymmetry": 0.46, "Vzz_axis": "towards a neighbouring Sb", "isotope": "127I", "quadrupole_coupling_size_MHz": 649, "highest_NQR_line_MHz": 188}}}, "structure": {"cell": {"a": 8.022, "c": 7.325}, "sites": [["Tl", "1a", 0, 0, 0], ["Sr", "1d", "1/3", "2/3", 0.5], ["Sb", "1f", "2/3", "1/3", 0.5], ["I", "6l", 0.369, 0.0219, 0.7452]], "relaxed_in": "r²SCAN+rVV10", "starting_structure": "a calculated one from the Alexandria database"}, "ground_state": {"method": "r²SCAN+rVV10", "program": "dft", "energy_above_hull_meV_per_atom": 47, "magnetic_order": "none"}, "notes_on_the_results": {"notes": ["By Löwdin's projections, I's p orbital along the axis of Vzz holds 1.57 electrons, and the two across it 1.85 each on average. These counts move charge from anions to cations, so they compare only between sites with like neighbours, and to about 0.03 electron. In our tests such counts followed large changes of a gradient, but not always those of about 10%."]}, "run_times": {"this_property": ["r²SCAN+rVV10 single point with electric field gradients (9 atoms, 5×5×5 k-mesh): 61 s on 4 vCPUs (Intel Xeon).", "r²SCAN+rVV10 single point (9 atoms, 5×5×5 k-mesh): 76 s on 4 vCPUs (Intel Xeon).", "Together these used 9.1 vCPU-minutes."]}}